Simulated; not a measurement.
{"formula": "Mg2SnO4", "space_group": "P4_122", "property": "Pockels effect", "method": {"name": "r²SCAN perturbation theory for χ⁽²⁾, the Raman tensors, the Born charges and the vibrations at Γ, in a clamped cell at 0 K and at low optical frequency", "program": "The DFT code, with our own scripts for combining those by Veithen, Gonze and Ghosez's formula", "known_error": "In our tests on ten bulk crystals with gaps over 1.5 eV in r²SCAN, a main entry was typically 16% from the measured one and 0.6 to 1.3 times it, but three or four times off against films of AlN and GaN, and other entries were rougher."}, "notes": ["r is in Voigt's notation, with x, y and z along a, b and c. Symmetry gives the entries that aren't listed, and all change sign in the inverted crystal.", "Each largest value is over all polarisations of the light and directions of the field. The field's sense, which isn't given, is the one that makes r positive, and its parts' signs follow that.", "A field E changes the refractive index n by −n³rE/2.", "The values leave out spin–orbit coupling.", "The remaining notes are on the crystal's structure and ground state.", "The gap in r²SCAN is typically 20 to 30% too narrow, by our tests."], "values": {"largest_r_pm_per_V": 0.04, "largest_n3r_pm_per_V": 0.21, "largest_n3r_over_the_permittivity_along_the_field_pm_per_V": 0.03, "of_the_largest_r": {"light_polarised": "at θ = 45° from z, at any φ", "field": "at θ = 90° from z and at the light's φ plus 90°", "electrons_part_pm_per_V": 0.0, "ions_part_pm_per_V": 0.04, "clamped_permittivity_along_the_field": 7.96, "vibrations_that_give_most": [{"frequency_cm-1": 345, "part_pm_per_V": 0.09, "kinetic_energy": "70% on O, 17% on Mg and 13% on Sn"}, {"frequency_cm-1": 453, "part_pm_per_V": 0.09, "kinetic_energy": "59% on O and 40% on Mg"}, {"frequency_cm-1": 254, "part_pm_per_V": 0.08, "kinetic_energy": "68% on Mg and 26% on O"}]}, "r_pm_per_V": {"r41": 0.04}, "electrons_parts_pm_per_V": {"r41": 0.0}, "ions_parts_pm_per_V": {"r41": 0.04}, "refractive_indices_for_light_polarised": {"across c": 1.803, "along c": 1.804}}, "structure": {"cell": {"a": 6.113, "c": 8.635}, "sites": [["Mg", "4a", 0, 0.2326, 0], ["Mg", "4c", 0.251, 0.251, 0.375], ["Sn", "4b", 0.5, 0.2343, 0], ["O", "8d", 0.0132, 0.2532, 0.7578], ["O", "8d", 0.2552, 0.4782, 0.9905]], "relaxed_in": "r²SCAN", "starting_structure": "a calculated one from the Alexandria database"}, "ground_state": {"method": "r²SCAN", "program": "dft", "energy_above_hull_meV_per_atom": 0, "magnetic_order": "none"}, "notes_on_the_results": {"notes": ["The electrons' response keeps r²SCAN's own gap, which is about 3.8 eV on its k-mesh, though a mesh can miss the band edges. The cell is clamped, as above its acoustic resonances, so the part that a piezoelectric strain adds is left out.", "The product n³r is largest for about the same light and field as r.", "The ratio of n³r to the clamped permittivity along the field is largest for about the same light and field as r."]}, "run_times": {"this_property": ["r²SCAN DFPT Raman tensors and χ⁽²⁾ with their ground state (28 atoms, 18 k-points, 48-point k-mesh for the density and further k-points of its own for the field's response): 56 s on 16 vCPUs (AMD EPYC).", "r²SCAN DFPT Γ-point phonons, permittivity and Born charges with their ground state (28 atoms, 36 k-points, further k-points of its own for the field's response): 95 s on 16 vCPUs (AMD EPYC).", "Together these used 40 vCPU-minutes."]}}